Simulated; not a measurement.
{"formula": "C13H19ClO3", "space_group": "P-1", "property": "Bader charges", "method": {"name": "r²SCAN+rVV10, with Bader's analysis of the density", "program": "our DFT code", "known_error": "In our tests on over 100 crystals, our DFT code's and VASP's mean charges of an element differed by 0.01 e in the median, and by about 0.3 e at most, in perchlorates, where our DFT code's match a calculation with all the electrons."}, "notes": ["Sites are numbered by element in the order of the structure's list, and are given only where an element's atoms differ by 0.05 e or more.", "A Bader charge is not an oxidation state: in a salt it's usually smaller, and in an alloy it also counts how the atoms share the space.", "Our own script averages the atoms' charges, and gives any maximum of the density on a bond between two like atoms of a non-metal or metalloid to those atoms.", "The remaining notes are on the crystal's structure and ground state.", "In a crystal of molecules, the gap in r²SCAN+rVV10 was typically 35 to 45% narrower than by G₀W₀ in our tests."], "values": {"mean_charges_e": {"C": 0.2, "H": 0.07, "O": -1.19, "Cl": -0.33}, "charges_of_unlike_sites_e": {"C1": 0.11, "C2": 1.0, "C3": 0.02, "C4": 0.02, "C5": 0.03, "C6": -0.03, "C7": -0.02, "C8": -0.03, "C9": 0.55, "C10": 1.01, "C11": 0.01, "C12": -0.07, "C13": 0.0, "H1": 0.02, "H2": 0.02, "H3": 0.07, "H4": 0.06, "H5": 0.03, "H6": 0.03, "H7": 0.04, "H8": 0.02, "H9": 0.04, "H10": 0.04, "H11": 0.04, "H12": 0.08, "H13": 0.02, "H14": 0.61, "H15": 0.0, "H16": 0.02, "H17": 0.05, "H18": 0.07, "H19": 0.04}, "mean_basin_volumes_Å3": {"C": 7.4, "H": 5.9, "O": 16.7, "Cl": 28.7}}, "structure": {"cell": {"a": 8.009, "b": 8.152, "c": 10.759, "alpha": 103.38, "beta": 95.3, "gamma": 118.31}, "sites": [["C", "2i", 0.019, 0.3046, 0.2777], ["C", "2i", 0.0658, 0.7248, 0.1752], ["C", "2i", 0.0796, 0.4472, 0.661], ["C", "2i", 0.1045, 0.7092, 0.3127], ["C", "2i", 0.1476, 0.6579, 0.7397], ["C", "2i", 0.1633, 0.908, 0.4128], ["C", "2i", 0.1945, 0.4483, 0.2381], ["C", "2i", 0.2407, 0.8628, 0.135], ["C", "2i", 0.2725, 0.6631, 0.3273], ["C", "2i", 0.3539, 0.3976, 0.2492], ["C", "2i", 0.4024, 0.8134, 0.149], ["C", "2i", 0.4267, 0.3597, 0.1293], ["C", "2i", 0.4508, 0.8075, 0.2878], ["H", "2i", 0.0502, 0.4322, 0.5569], ["H", "2i", 0.0484, 0.9419, 0.3951], ["H", "2i", 0.0626, 0.3076, 0.3775], ["H", "2i", 0.1485, 0.4363, 0.1357], ["H", "2i", 0.1975, 0.4176, 0.6796], ["H", "2i", 0.1786, 0.8962, 0.5116], ["H", "2i", 0.1947, 0.8603, 0.0357], ["H", "2i", 0.1981, 0.6841, 0.8441], ["H", "2i", 0.2687, 0.7581, 0.7056], ["H", "2i", 0.3, 0.0302, 0.4089], ["H", "2i", 0.2955, 1.0109, 0.2012], ["H", "2i", 0.3059, 0.273, 0.0422], ["H", "2i", 0.3557, 0.6732, 0.0753], ["H", "2i", 0.3913, 0.6117, 0.4712], ["H", "2i", 0.4349, 0.2295, 0.7012], ["H", "2i", 0.4675, 0.0764, 0.8719], ["H", "2i", 0.5114, 0.2899, 0.1407], ["H", "2i", 0.5226, 0.5008, 0.1149], ["H", "2i", 0.51, 0.9529, 0.3589], ["O", "2i", 0.0977, 0.3672, 0.8965], ["O", "2i", 0.3221, 0.6808, 0.4619], ["O", "2i", 0.4192, 0.3917, 0.3543], ["Cl", "2i", 0.0609, 0.9453, 0.8222]], "relaxed_in": "r²SCAN+rVV10", "starting_structure": "a measured one from the Crystallography Open Database"}, "ground_state": {"method": "r²SCAN+rVV10", "program": "our DFT code", "energy_above_hull_meV_per_atom": 137, "magnetic_order": "none"}, "notes_on_the_results": {"notes": ["The remaining notes are on the crystal's structure and ground state.", "Its volume ends 6% smaller than in the measured structure from which it began. The calculation leaves out thermal and zero-point expansion."]}, "run_times": {"this_property": ["Our DFT code, r²SCAN+rVV10 single point with Bader charges (72 atoms, 80 k-points): 25 s on 16 vCPUs (AMD EPYC)."]}}